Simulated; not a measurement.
{"formula": "MgZnCo4S8", "space_group": "F-43m", "property": "band gap under pressure", "method": {"name": "r²SCAN, from cells of slightly less and more volume with the shape and atoms relaxed, at 0 K", "program": "dft", "known_error": "In our tests of r²SCAN on nine mostly stiff crystals without moments, the gap's dE/d ln V was on average 1.0 eV from the measured one and its dE/dP 7 meV per GPa, though a soft crystal's error per GPa can be many times that."}, "caution": "Some of these results are doubtful; see the notes after them.", "structure": {"cell": {"a": 9.672}, "sites": [["Mg", "4a", 0, 0, 0], ["Zn", "4c", 0.25, 0.25, 0.25], ["Co", "16e", 0.6254, 0.6254, 0.6254], ["S", "16e", 0.3898, 0.3898, 0.3898], ["S", "16e", 0.8576, 0.8576, 0.8576]], "relaxed_in": "r²SCAN", "starting_structure": "a calculated one from the Materials Project"}, "values": {"gap_slope_with_pressure_meV_per_GPa": null, "gap_slope_with_log_volume_eV": null, "least_direct_gap_slope_with_log_volume_eV": 0.56, "hydrostatic_bulk_modulus_GPa": 111}, "ground_state": {"method": "r²SCAN", "program": "dft", "energy_above_hull_meV_per_atom": 40, "band_gap_eV": 1.08, "magnetic_order": "none"}, "notes_on_the_results": {"notes": ["With 2% less and more volume (steps of 0.02 in ln V), and the shape and atoms relaxed, the pressure changes by +2.33 and −2.13 GPa, which is a bulk modulus of 111 GPa.", "The r²SCAN gap changes by −19 meV when squeezed and by +1 meV when stretched. Those make no single slope. The squeezed side alone gives a dE/d ln V of 0.93 eV and the stretched side 0.07, and neither counts as a result.", "The least direct gap changes by −14 meV when squeezed and by +9 meV when stretched, so its dE/d ln V is 0.56 eV and its dE/dP is −5.1 meV per GPa.", "A slope of under 1 eV in the volume is within the method's error, so even its sign is unsure.", "The remaining notes are on the crystal's structure and ground state.", "At its size, the gap in r²SCAN is typically 20 to 40% too narrow, by our tests, and can be under half the real one."]}, "run_times": {"this_property": ["r²SCAN relaxation in a fixed cell, 3 runs (14 atoms, 6×6×6 k-mesh): from 9 s (4 steps) to 10 s (3 steps) on 16 vCPUs (AMD EPYC), summing to 29 s.", "r²SCAN single point with band energies, 3 runs (14 atoms, 4×4×4 k-mesh, bands at 26 k-points): 14 to 15 s each on 4 vCPUs (AMD EPYC), summing to 44 s.", "Together these used 11 vCPU-minutes."]}}